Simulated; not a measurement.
{"material": "amorphous SiO₂/largely crystalline HfO₂ with an oxide layer of 75% Sc and 25% Be", "family": "dipole layers between amorphous silica and largely crystalline hafnia", "design": {"dopant": "Be", "codopant": "Sc", "share": 75}, "added_cations_1e14_per_cm2": {"Be": 1.81, "Sc": 5.44}, "method": "Learned potentials made this structure. NEP89 quenched the two films, and PET-MAD relaxed them, and then, with every mass set to 25 u, melted the middle of the stack at 5000 K, held it at 3200 K for 4.5 ps, cooled it to 1400 K in 9 ps and then to 100 K, and relaxed it. r²SCAN at 500 eV (PAW, Γ point, dipole correction) then relaxed it for up to 12 steps, towards 0.12 eV/Å. Atoms tagged 0 stayed where the potentials put them, and those tagged 2 moved as one body. The undoped stacks' and crystalline oxides' values were calculated beforehand in the DFT code, with the same PAW files. A threshold shift is the vacuum step of a blank, which is the same stack with a layer of HfO₂, less this stack's.", "check_against_measurements": "This method missed its check: for six elements, differences between mean shifts were 0.32 V off, where 0.25 was allowed and predicting no change gives 0.44. That supports a large change's direction, and not its size. The other quantities are unchecked. No measured shift was compared for Be. Measured with Sc alone, in other stacks: −0.05 V for a whole film of its oxide, with fixed charge taken out (Adachi et al., ECS Transactions 11(4), 157, 2007).", "limits": "There is no silicon channel, gate metal or fixed charge, and the layer was put at the interface by hand. The potentials have no explicit long-range electrostatics. PET-MAD's energies favour large dipoles more than r²SCAN's do, so it probably exaggerates differences between layers. The slab's free faces can set its gap. The melt's height is fixed by an assumed volume for each oxide, which the added thickness mostly repeats.", "note": "This is one small glass. Its step scatters from glass to glass by 0.6 to 1.2 V, depending on the layer, so only the mean of many is a prediction. A state's shares are as the DFT code divides it among the atoms, and another division would give other shares.", "zero_of_the_shifts": "The blank only adds HfO₂ to HfO₂, which should shift nothing, yet its vacuum step lies 0.26 ± 0.05 V from that of the stack with no layer, for an unknown cause. So the zero of these shifts is unsure by about that much, and those from the blank were mostly more negative than the measured ones. This layer's mean shift is negative from the blank and positive from the stack with no layer, so the calculation doesn't show which way it moves a threshold.", "threshold_shift_of_all_cells_V": {"mean": -0.103, "standard_error": 0.061, "cells": 128, "mean_from_the_stack_with_no_layer": 0.162}, "r2SCAN": {"vacuum_step_hafnia_less_silica_eV": -1.514, "slab_gap_eV": 3.978, "highest_filled_state_shares": {"O": 0.93, "Si": 0.01, "Hf": 0.02, "Sc": 0.03, "Be": 0.0}, "lowest_empty_state_shares": {"O": 0.4, "Si": 0.0, "Hf": 0.6, "Sc": 0.0, "Be": 0.0}, "threshold_shift_V": 0.021, "largest_force_left_eV_per_angstrom": 0.762, "dopants": {"Be": {"effective_coordination_number": 2.99, "oxygen_bond_angstrom": 1.568, "share_of_its_oxygens_on_Si": 0.5, "share_of_its_oxygens_on_Hf": 0.33}, "Sc": {"effective_coordination_number": 4.32, "oxygen_bond_angstrom": 2.048, "share_of_its_oxygens_on_Si": 0.38, "share_of_its_oxygens_on_Hf": 0.52}}, "Si_O_Si_bridges": 44, "oxygens_on_one_Si": 8, "O_O_bonds": 0}, "HSE06_on_that_structure": {"vacuum_step_hafnia_less_silica_eV": -1.629, "slab_gap_eV": 5.056}, "structure_from_the_learned_potentials": {"cell_angstrom": [10.5, 10.5, 28.0], "elements": "O Si Si O O Si Si O O Si O O Si O O O O O Si O O O O O O O O O Si O O Si O O O Si Si O O O Si O O O Si O O Si O O Si Si Si O Si O O O O Si O O Si Si Si O Si Si O O O O Hf Hf O Hf Hf O O O Hf Hf O O O O O O O O O O Hf O O O Hf Hf Hf O O O O O O Hf O Hf O O O O O O O O O Hf Hf Hf O O O Hf O O O Hf O O Hf Hf Hf O O Hf O O Hf O O Hf O Hf Sc O O Sc O O Be Sc O O O Sc O Be Sc O O O Sc", "tags": "1000101111101001001100001010101011101111000010000101110001101010001001101211121122121222121222211212211122211212112222212111111212112122221111221111111111111111111", "positions_angstrom": [[10.225, 10.486, 9.876], [2.773, 7.508, 5.893], [5.548, 6.995, 6.697], [3.584, 1.217, 7.638], [4.072, 9.353, 12.59], [3.217, 6.475, 8.403], [10.1, 5.001, 10.437], [4.395, 2.007, 13.866], [3.718, 0.119, 10.158], [4.688, 9.942, 11.265], [7.71, 2.589, 9.033], [2.497, 7.604, 7.492], [2.763, 1.92, 13.906], [8.548, 8.969, 5.735], [0.393, 4.509, 6.471], [0.28, 8.926, 12.014], [6.854, 7.806, 7.209], [10.115, 5.268, 8.834], [3.739, 1.498, 9.254], [4.48, 6.747, 12.596], [9.142, 8.653, 8.305], [6.147, 5.694, 5.935], [2.276, 0.732, 5.505], [8.913, 0.657, 7.272], [0.928, 4.188, 10.821], [10.33, 0.14, 5.128], [8.358, 9.511, 11.556], [8.212, 4.478, 7.179], [9.874, 10.175, 11.463], [4.796, 1.503, 5.355], [8.89, 4.15, 11.017], [2.027, 4.667, 6.425], [3.261, 6.672, 9.996], [5.77, 8.869, 10.568], [5.171, 2.134, 9.597], [0.05, 9.358, 8.725], [6.209, 3.29, 9.203], [4.318, 1.844, 17.255], [6.036, 0.406, 11.72], [1.927, 7.001, 12.04], [6.69, 4.342, 6.636], [7.545, 0.778, 5.011], [4.416, 7.71, 5.74], [2.776, 3.269, 6.015], [7.021, 9.899, 10.793], [5.593, 3.934, 7.778], [2.401, 5.958, 5.457], [9.656, 5.201, 7.287], [9.346, 6.672, 6.676], [7.181, 2.902, 12.669], [8.824, 0.057, 5.74], [2.28, 3.425, 11.199], [0.724, 7.649, 11.128], [0.904, 8.235, 9.606], [1.202, 10.078, 5.833], [2.55, 5.073, 7.913], [4.798, 6.534, 8.057], [10.106, 6.484, 11.096], [2.65, 2.518, 9.889], [6.364, 1.635, 5.768], [6.374, 4.29, 10.445], [6.475, 1.238, 7.351], [7.434, 4.189, 11.73], [3.366, 1.736, 6.122], [7.773, 1.135, 8.334], [0.888, 9.844, 7.423], [3.305, 6.249, 11.571], [8.456, 7.984, 7.001], [6.737, 3.186, 5.523], [3.331, 4.622, 11.596], [7.46, 0.01, 9.398], [1.851, 8.677, 5.239], [4.338, 3.211, 18.895], [4.481, 2.221, 22.563], [10.069, 9.004, 15.017], [7.981, 3.211, 18.867], [0.895, 8.428, 18.839], [2.73, 1.073, 22.987], [2.527, 6.392, 15.41], [5.87, 4.948, 15.495], [2.728, 10.139, 21.459], [6.233, 10.137, 21.458], [2.486, 2.966, 15.188], [4.481, 3.474, 20.981], [6.263, 7.287, 19.073], [6.233, 8.764, 22.928], [9.731, 8.764, 22.939], [7.992, 8.726, 20.976], [4.565, 6.998, 17.267], [2.728, 6.326, 22.988], [2.818, 9.887, 19.344], [4.481, 0.75, 21.172], [9.728, 4.884, 21.464], [7.98, 6.002, 21.168], [6.232, 1.072, 22.986], [1.042, 9.944, 17.419], [7.887, 8.477, 18.785], [4.48, 7.472, 22.56], [2.769, 5.984, 17.285], [0.972, 8.726, 20.976], [7.983, 3.476, 20.979], [9.671, 9.876, 19.254], [4.272, 4.43, 17.315], [6.278, 9.874, 19.246], [0.98, 0.753, 21.171], [2.727, 4.885, 21.466], [4.479, 5.999, 21.173], [0.956, 3.447, 18.932], [6.147, 4.598, 19.242], [6.232, 3.514, 22.934], [2.47, 2.053, 18.835], [7.983, 0.753, 21.168], [8.014, 1.728, 17.5], [2.702, 7.411, 18.89], [0.979, 3.475, 20.984], [2.726, 8.765, 22.928], [6.23, 6.324, 22.986], [7.983, 2.22, 22.561], [6.23, 4.886, 21.463], [6.182, 5.747, 17.478], [4.482, 8.724, 20.976], [9.956, 2.084, 18.919], [9.752, 4.644, 19.271], [6.192, 0.774, 17.464], [9.61, 7.36, 18.922], [7.935, 9.756, 17.099], [0.184, 1.722, 16.095], [7.982, 7.472, 22.559], [9.806, 6.07, 15.417], [9.726, 3.512, 22.938], [9.679, 0.626, 17.565], [2.824, 0.421, 17.671], [0.977, 7.473, 22.56], [2.687, 4.628, 19.332], [9.727, 6.32, 22.988], [9.731, 10.134, 21.461], [9.73, 1.069, 22.989], [0.978, 6.0, 21.172], [4.55, 8.397, 18.829], [7.288, 5.526, 12.59], [6.12, 2.122, 18.999], [9.507, 5.914, 17.356], [2.73, 3.515, 22.939], [0.98, 2.219, 22.566], [4.74, 3.146, 15.617], [7.796, 7.093, 17.061], [4.505, 9.818, 17.323], [7.994, 8.908, 15.104], [6.203, 1.75, 15.649], [6.184, 8.069, 14.12], [4.895, 8.212, 13.178], [6.548, 1.379, 13.656], [2.003, 0.559, 14.305], [0.867, 7.049, 17.25], [1.032, 4.222, 17.065], [10.5, 0.382, 14.337], [10.072, 0.868, 12.474], [1.149, 3.015, 16.011], [0.759, 7.266, 15.15], [8.015, 0.14, 14.348], [2.16, 2.484, 12.499], [7.967, 4.528, 17.385], [6.023, 6.076, 13.871]]}, "structure_after_r2SCAN": {"cell_angstrom": [10.5, 10.5, 28.0], "elements": "O Si Si O O Si Si O O Si O O Si O O O O O Si O O O O O O O O O Si O O Si O O O Si Si O O O Si O O O Si O O Si O O Si Si Si O Si O O O O Si O O Si Si Si O Si Si O O O O Hf Hf O Hf Hf O O O Hf Hf O O O O O O O O O O Hf O O O Hf Hf Hf O O O O O O Hf O Hf O O O O O O O O O Hf Hf Hf O O O Hf O O O Hf O O Hf Hf Hf O O Hf O O Hf O O Hf O Hf Sc O O Sc O O Be Sc O O O Sc O Be Sc O O O Sc", "tags": "1000101111101001001100001010101011101111000010000101110001101010001001101211121122121222121222211212211122211212112222212111111212112122221111221111111111111111111", "positions_angstrom": [[10.166, 10.432, 9.907], [2.773, 7.508, 5.893], [5.548, 6.995, 6.697], [3.584, 1.217, 7.638], [3.714, 9.394, 12.416], [3.217, 6.475, 8.403], [9.993, 5.069, 10.425], [3.731, 2.342, 13.64], [3.564, 0.241, 10.115], [4.5, 10.027, 11.213], [7.698, 2.595, 9.032], [2.497, 7.604, 7.492], [2.128, 2.254, 13.735], [8.548, 8.969, 5.735], [0.393, 4.509, 6.471], [0.103, 8.849, 12.059], [6.854, 7.806, 7.209], [10.115, 5.268, 8.834], [3.698, 1.596, 9.221], [4.412, 6.781, 12.522], [9.142, 8.653, 8.305], [6.147, 5.694, 5.935], [2.276, 0.732, 5.505], [8.913, 0.657, 7.272], [0.854, 4.339, 10.767], [10.33, 0.14, 5.128], [8.183, 9.537, 11.613], [8.212, 4.478, 7.179], [9.728, 10.133, 11.472], [4.796, 1.503, 5.355], [8.785, 4.217, 11.02], [2.027, 4.667, 6.425], [3.262, 6.588, 9.988], [5.608, 8.993, 10.52], [5.149, 2.174, 9.619], [0.05, 9.358, 8.725], [6.198, 3.299, 9.167], [3.317, 2.564, 16.631], [5.845, 0.494, 11.744], [1.848, 6.968, 11.94], [6.69, 4.342, 6.636], [7.545, 0.778, 5.011], [4.416, 7.71, 5.74], [2.776, 3.269, 6.015], [6.867, 9.986, 10.825], [5.593, 3.934, 7.778], [2.401, 5.958, 5.457], [9.656, 5.201, 7.287], [9.346, 6.672, 6.676], [6.811, 3.429, 12.64], [8.824, 0.057, 5.74], [2.121, 3.455, 11.099], [0.659, 7.643, 11.099], [0.909, 8.25, 9.609], [1.202, 10.078, 5.833], [2.55, 5.073, 7.913], [4.798, 6.534, 8.057], [9.957, 6.556, 11.079], [2.616, 2.679, 9.754], [6.364, 1.635, 5.768], [6.312, 4.465, 10.246], [6.475, 1.238, 7.351], [7.281, 4.531, 11.564], [3.366, 1.736, 6.122], [7.773, 1.135, 8.334], [0.888, 9.844, 7.423], [3.244, 6.206, 11.566], [8.456, 7.984, 7.001], [6.737, 3.186, 5.523], [3.186, 4.566, 11.692], [7.422, 0.066, 9.45], [1.851, 8.677, 5.239], [3.22, 3.919, 18.286], [3.367, 2.978, 21.968], [9.286, 9.406, 14.526], [6.879, 3.954, 18.338], [-0.164, 9.178, 18.223], [1.616, 1.83, 22.392], [1.399, 6.98, 14.811], [5.127, 5.62, 15.051], [1.614, 10.896, 20.865], [5.12, 10.894, 20.863], [1.653, 3.623, 14.594], [3.367, 4.231, 20.386], [5.11, 8.05, 18.523], [5.119, 9.521, 22.333], [8.617, 9.52, 22.344], [6.878, 9.483, 20.382], [3.449, 7.732, 16.676], [1.615, 7.082, 22.393], [1.641, 10.594, 18.648], [3.367, 1.507, 20.577], [8.614, 5.64, 20.869], [6.866, 6.759, 20.573], [5.118, 1.829, 22.391], [-0.138, 10.62, 16.758], [6.764, 9.202, 18.289], [3.366, 8.229, 21.965], [1.663, 6.671, 16.69], [-0.141, 9.483, 20.382], [6.869, 4.233, 20.384], [8.613, 10.634, 18.73], [3.254, 5.161, 16.709], [5.164, 10.626, 18.707], [-0.134, 1.51, 20.576], [1.614, 5.642, 20.871], [3.366, 6.756, 20.578], [-0.104, 4.145, 18.32], [5.04, 5.351, 18.688], [5.118, 4.271, 22.339], [1.39, 2.77, 18.115], [6.869, 1.51, 20.573], [6.947, 2.397, 17.143], [1.572, 8.099, 18.285], [-0.134, 4.232, 20.389], [1.613, 9.522, 22.333], [5.117, 7.081, 22.392], [6.869, 2.977, 21.967], [5.117, 5.643, 20.868], [5.06, 6.5, 16.963], [3.368, 9.481, 20.382], [8.869, 2.858, 18.478], [8.721, 5.424, 18.666], [5.106, 1.488, 17.013], [8.529, 8.125, 18.399], [6.895, 10.454, 16.674], [-0.578, 2.481, 15.795], [6.868, 8.229, 21.964], [8.352, 6.77, 14.833], [8.612, 4.269, 22.343], [8.623, 1.4, 17.134], [1.72, 1.159, 16.821], [-0.137, 8.23, 21.966], [1.599, 5.343, 18.735], [8.614, 7.077, 22.394], [8.617, 10.891, 20.867], [8.617, 1.826, 22.394], [-0.136, 6.757, 20.578], [3.376, 9.152, 18.227], [7.228, 5.993, 12.166], [4.994, 2.88, 18.482], [8.408, 6.67, 16.92], [1.617, 4.272, 22.344], [-0.134, 2.976, 21.971], [3.967, 3.913, 15.055], [6.734, 7.851, 16.589], [3.436, 10.551, 16.738], [7.293, 9.445, 14.888], [5.471, 2.573, 15.288], [5.877, 8.51, 13.802], [4.546, 8.26, 13.008], [6.063, 1.911, 13.518], [1.472, 1.048, 14.65], [-0.274, 7.687, 16.618], [0.11, 4.95, 16.462], [9.756, 0.831, 14.291], [9.879, 0.909, 12.38], [0.346, 3.735, 15.48], [-0.382, 7.647, 14.4], [7.64, 0.911, 14.354], [1.67, 2.342, 12.174], [6.904, 5.272, 16.889], [6.375, 6.535, 13.803]]}, "run_times": ["melt and quench of 2 cells with the learned potential PET-MAD, 64 runs (163 atoms): 2,626 to 5,977 s each on 4 vCPUs (AMD EPYC, Intel Xeon).", "r²SCAN relaxation, 128 runs (163 atoms): 97 to 1,027 s each on 16 vCPUs (AMD EPYC, Intel Xeon).", "HSE06 single point, 4 runs (163 atoms): 608 to 987 s each on 16 vCPUs (AMD EPYC, Intel Xeon)."]}